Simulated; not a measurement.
{"formula": "Ga4Sb3As", "space_group": "P-43m", "property": "lattice thermal conductivity", "of": {"temperature_K": 600}, "method": {"name": "the phonons' Boltzmann equation with three-phonon, four-phonon and isotope scattering, and wave-like tunnelling between branches, on forces from r²SCAN+rVV10", "program": "The DFT code, phono3py 4.13 and FourPhonon 1.3, with our own scripts for the force constants", "known_error": "In our test of r²SCAN near 300 K on 44 crystals that are bonded in three dimensions, it lay typically 13% above single crystals' measured values and 50% above polycrystals', and one in ten was off by a factor of 2."}, "notes": ["The conductivity is the ordered model's. Scattering by disorder is left out, so the disordered alloy's may be several times lower, above all where it mixes unlike masses.", "The conductivity is a mean over directions, for the perfect lattice as it is at 0 K, whether or not that survives to this temperature.", "The force constants were fitted to the forces in 78 randomly displaced supercells, without the long-range forces of Born charges, for which the crystal's gap in r²SCAN+rVV10 is too narrow.", "The strongest bonds set the cubic forces' share, which says little of a loosely held atom.", "The carriers' medians are weighted by the heat that each mode carries, and that of the free path needn't be the product of the other two. These medians follow whichever modes still carry the heat, so more scattering can raise them.", "Branches are counted from the lowest at each wavevector.", "The phonons' mesh has 1,331 wavevectors, and a listed mode's share of the heat is that of all its equivalent wavevectors together. The modes nearest Γ also stand for the longer waves that the mesh misses, so their shares, and those of the lowest frequencies, depend on the mesh. The four-phonon rates are sampled at random, so the lifetime and share of a mode that is scattered mostly that way can be far off.", "Tunnelling between branches is in the conductivity, and is left out of the shares of the heat and of the medians. Tunnelling isn't calculated again for any figure in grains, with one isotope or without four-phonon scattering.", "The grains' walls are taken to scatter every phonon.", "Wavevectors q are in the reciprocal axes of the conventional cell.", "The values leave out spin–orbit coupling.", "The remaining notes are on the crystal's structure and ground state.", "With spin–orbit coupling a gap in r²SCAN+rVV10 is usually too narrow, so it needn't be nearer the real one than the gap without."], "caution": "The crystal's structure or ground state is in some doubt; see the notes after the results.", "structure": {"cell": {"a": 5.993}, "sites": [["Ga", "4e", 0.241, 0.241, 0.241], ["Sb", "3c", 0, 0.5, 0.5], ["As", "1a", 0, 0, 0]], "relaxed_in": "r²SCAN+rVV10", "starting_structure": "an ordered model of a disordered alloy, made by putting other elements into a structure from the Materials Project or the Crystallography Open Database and relaxing it with the learned potential PET-OMat"}, "values": {"conductivity_W_per_m_K": 11, "isotopically_pure_conductivity_W_per_m_K": 11, "conductivity_in_100_nm_grains_W_per_m_K": 5.4, "lattice_thermal_diffusivity_mm2_per_s": 7.4, "isochoric_heat_capacity_MJ_per_m3_K": 1.52, "heat_carriers": {"median_free_path_nm": 130, "median_speed_km_per_s": 2.3, "median_lifetime_ps": 54, "percent_of_heat_capacity_that_carries_half_the_heat": 1.3}, "frequency_below_which_heat_is_carried_cm-1": {"50%": 41, "90%": 94}, "percent_of_heat_by_frequency_cm-1": {"0 to 20": 15, "20 to 40": 32, "40 to 60": 27, "60 to 80": 13, "80 to 100": 4, "100 to 120": 4, "over 120": 5}, "percent_of_heat_by_branch": {"1": 27, "2": 27, "3": 20, "4": 2, "5": 3, "6": 3, "7 to 24": 17}, "modes_that_carry_the_most_heat": [{"branch": 3, "at": "q = (1/11, 1/11, 0)", "equivalent_wavevectors": 12, "frequency_cm-1": 32, "speed_km_per_s": 4.3, "lifetime_ps": 120, "percent_of_heat": 5.6}, {"branch": 3, "at": "q = (1/11, 0, 0)", "equivalent_wavevectors": 6, "frequency_cm-1": 21, "speed_km_per_s": 4.1, "lifetime_ps": 220, "percent_of_heat": 5.5}, {"branch": 2, "at": "q = (1/11, 1/11, 0)", "equivalent_wavevectors": 12, "frequency_cm-1": 20, "speed_km_per_s": 2.8, "lifetime_ps": 190, "percent_of_heat": 3.5}, {"branch": 2, "at": "q = (1/11, 0, 0)", "equivalent_wavevectors": 6, "frequency_cm-1": 14, "speed_km_per_s": 2.7, "lifetime_ps": 290, "percent_of_heat": 3.1}, {"branch": 1, "at": "q = (1/11, 0, 0)", "equivalent_wavevectors": 6, "frequency_cm-1": 14, "speed_km_per_s": 2.7, "lifetime_ps": 290, "percent_of_heat": 3.1}, {"branch": 1, "at": "q = (1/11, 1/11, 0)", "equivalent_wavevectors": 12, "frequency_cm-1": 14, "speed_km_per_s": 2.0, "lifetime_ps": 300, "percent_of_heat": 3.0}, {"branch": 1, "at": "q = (2/11, 1/11, 0)", "equivalent_wavevectors": 24, "frequency_cm-1": 25, "speed_km_per_s": 2.5, "lifetime_ps": 120, "percent_of_heat": 2.8}, {"branch": 1, "at": "q = (2/11, 1/11, 1/11)", "equivalent_wavevectors": 24, "frequency_cm-1": 28, "speed_km_per_s": 2.4, "lifetime_ps": 110, "percent_of_heat": 2.3}], "heat_capacity_weighted_anharmonic_linewidth_percent_of_frequency": 1.4, "cubic_forces_at_classical_thermal_displacements_percent_of_harmonic": 24, "four_phonon_percent_of_heat_carrying_phonons_scattering": 23, "tunnelling_percent_of_conductivity": 2}, "ground_state": {"method": "r²SCAN+rVV10", "program": "dft", "energy_above_hull_meV_per_atom": 24, "magnetic_order": "none"}, "notes_on_the_results": {"notes": ["The conductivity would be 35% higher without four-phonon scattering, and 1% lower in the relaxation-time approximation.", "Our own correction for the longest sound waves, which phono3py's mesh samples poorly, gives 10% of the conductivity.", "A separate calculation of its harmonic spectrum, by frozen waves, found no imaginary mode at its own wavevectors.", "The remaining notes are on the crystal's structure and ground state.", "In r²SCAN+rVV10, a gap as narrow as this crystal's is often half the real one, or less."]}, "run_times": {"this_property": ["Drawing of randomly displaced supercells: 1 s on 4 vCPUs (AMD EPYC).", "r²SCAN+rVV10 single point, 82 runs: from 9 s (24 atoms, 24 k-points) to 51 s (40 atoms, 48 k-points) on 16 vCPUs, summing to 26 min.", "phono3py and FourPhonon, phonon Boltzmann transport with three-phonon scattering and randomly sampled four-phonon processes, after a fit of force constants to given forces (8 atoms, 1,331 three-phonon q-points): 60 s on 16 vCPUs (Intel Xeon).", "Together these used 7.3 vCPU-hours."]}}